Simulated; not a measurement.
{"formula": "PuTaN3", "space_group": "Pnma", "property": "altermagnetism and spin splitting", "method": {"name": "r²SCAN", "program": "dft", "known_error": "Its classing of a given order agreed with a second analysis for all 137 antiferromagnets in our tests, so it is as sure as the calculated order and structure."}, "notes": ["These values belong to the calculated collinear order, which may well not be the real one, and another order would have others.", "In the calculated order, spins are parallel out to 3.92 Å, and opposed in 3/4 of the Pu–Pu pairs at 4.01 Å and in half at 5.32 Å. The real crystal's pattern can be another.", "The values leave out spin–orbit coupling.", "The remaining notes are on the crystal's structure and ground state.", "A partly filled 5f shell has several states in r²SCAN, and a calculation can end in one that is up to 0.1 eV per atom above the lowest, with another gap and another ranking of the magnetic orders.", "The moments on plutonium are the spins alone, without the orbital moment, which opposes the spin and is usually as large or larger. The real moments on plutonium, and their order, may be quite different, or they may vanish.", "r²SCAN puts the filled 5f levels of plutonium too high and the empty ones too low, so the real gap may be much wider than r²SCAN's.", "r²SCAN can choose the wrong magnetic order, or give one to a crystal that really has none."], "caution": "The crystal's structure or ground state is in some doubt; see the notes after the results.", "structure": {"cell": {"a": 5.706, "b": 7.914, "c": 5.506}, "sites": [["Pu", "4c", 0.053, 0.25, 0.4937], ["Ta", "4a", 0, 0, 0], ["N", "4c", 0.4647, 0.25, 0.6001], ["N", "8d", 0.187, 0.5494, 0.6853]], "relaxed_in": "r²SCAN", "starting_structure": "a guess, made by putting other elements into another crystal's structure, and relaxing or resizing it with learned potentials"}, "values": {"is_altermagnet": false, "largest_spin_moment_within_a_sphere_μB": 3.6, "best_other_order_less_best_altermagnet_meV_per_magnetic_atom": -4.3}, "ground_state": {"method": "r²SCAN", "program": "dft", "energy_above_hull_meV_per_atom": 0, "magnetic_order": "antiferromagnetic"}, "notes_on_the_results": {"notes": ["It isn't an altermagnet, since a translation takes one spin's atoms to the other's, which makes the two spins' bands the same at every k-point. Of the orders that were searched, the best altermagnet lies 4.3 meV per Pu higher.", "The remaining notes are on the crystal's structure and ground state.", "The ground state's band edges weren't searched for again with spin–orbit coupling, so its gap with that may be too wide."]}}